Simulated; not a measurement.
{"formula": "Rb2B2Se7", "space_group": "C2/c", "property": "orbital make-up of the electronic states", "method": {"name": "r²SCAN+rVV10, with Löwdin's projections of the states", "program": "our DFT code", "known_error": "In our tests on 61 crystals, our DFT code and VASP agreed within 0.05 eV on a centre and 1 point on a share nine times in ten, but another choice of orbitals often changes a share by 10 to 60% of itself, and typically moves a centre by 0.1 eV, or by 0.3 for an early metal's d and 0.7 for a metal's p."}, "notes": ["Our DFT code projects the states on free atoms' orbitals, made orthogonal by Löwdin's method, and our own script averages over energy, so counts and shares are approximate.", "A shell's centre is the mean energy of the middle 80% of its filled states, over all its element's atoms, and its marks are the means around their 10% and 90% points. Its count includes its share of the bonds, so a formally empty shell has one too.", "Energies are from the valence-band top, and states are counted down to −17 eV. A shell may have gaps between its marks, so its centre is a mean and needn't be a level. Weight in a distant band can pull a mark far out, and the centre too.", "The shares of the highest filled and the lowest empty state are means over any states that are degenerate with them. Those within 0.3 eV can differ, since a flatter band nearby can outweigh that state.", "The rest of the states lies in shells that aren't named, such as most elements' outer s, or in no orbital, as between the atoms. Most metals' empty p shells aren't projected on, so their neighbours' counts and shares take in part of that weight.", "These states are calculated without spin–orbit coupling, which would split Rb 4p and Se 4p.", "The remaining notes are on the crystal's structure and ground state.", "The gap in r²SCAN+rVV10 is typically 20 to 30% too narrow, by our tests."], "structure": {"cell": {"a": 15.723, "b": 7.248, "c": 12.388, "beta": 121.09}, "sites": [["Rb", "8f", 0.1046, 0.2312, 0.0197], ["B", "8f", 0.1161, 0.2709, 0.3487], ["Se", "4e", 0, 0.4539, 0.25], ["Se", "8f", 0.0817, 0.014, 0.2671], ["Se", "8f", 0.1301, 0.2917, 0.5218], ["Se", "8f", 0.228, 0.3851, 0.3337]], "relaxed_in": "r²SCAN+rVV10", "starting_structure": "a measured one from the Crystallography Open Database"}, "values": {"filled_shells": {"Rb 4p": {"electrons_per_atom": 6.0, "centre_eV": -10.46, "lower_mark_eV": -10.5, "upper_mark_eV": -10.4}, "B 2p": {"electrons_per_atom": 2.4, "centre_eV": null, "lower_mark_eV": null, "upper_mark_eV": -1.8}, "Se 4p": {"electrons_per_atom": 4.3, "centre_eV": -2.49, "lower_mark_eV": -6.2, "upper_mark_eV": -0.4}}, "shares_within_0.3_eV_of_the_valence_band_top_percent": {"Se 4p": 94, "B 2p": 2, "the rest": 3}, "shares_within_0.3_eV_of_the_conduction_band_bottom_percent": {"Se 4p": 77, "B 2p": 5, "the rest": 18}, "shares_of_the_highest_filled_state_percent": {"Se 4p": 96, "B 2p": 1, "the rest": 2}, "shares_of_the_lowest_empty_state_percent": {"Se 4p": 72, "B 2p": 6, "the rest": 22}}, "ground_state": {"method": "r²SCAN+rVV10", "program": "our DFT code", "energy_above_hull_meV_per_atom": 0, "magnetic_order": "none"}, "notes_on_the_results": {"notes": ["Part of B 2p lies far down, among the s bands, which pull its lower mark down to −13.5 eV, and can pull its centre too, which comes out at −5.81 eV, so neither is given as a value.", "The highest energy at which Rb 4p holds most of the states is −10.32 eV, and the next band begins 2.75 eV above that."]}, "run_times": {"this_property": ["Our DFT code, r²SCAN+rVV10 single point with density of states (22 atoms, 4×4×4 k-mesh, 9×9×9 k-mesh for the density of states): 2.0 min on 16 vCPUs (AMD EPYC)."]}}